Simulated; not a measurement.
{"conductor": "Ru (hcp)", "grain_boundary": "asymmetric 70° boundary (10 -6 -4 1)/(8 -6 -2 -9)", "guest": "F", "series": ["F at the asymmetric 70° boundary (10 -6 -4 1)/(8 -6 -2 -9) of Ru (hcp)", "3.97 guests per nm² at the asymmetric 70° boundary (10 -6 -4 1)/(8 -6 -2 -9) of Ru (hcp)"], "method_of_the_energies": "Plane-wave PAW DFT in our DFT code, at 0 K, without vibrations or spin–orbit coupling. The periodic cell has 244 atoms, and two boundaries about 17 Å apart, which an inversion makes alike. r²SCAN relaxed its atoms (to 0.015 eV/Å, on a coarser mesh, and without the program's test for saddles) and its third vector. The energies are single points on a mesh of 20 k-points in the whole zone, in a single layer along the normal, with a Gaussian smearing of 0.15 eV extrapolated to none, and with the search for lower electronic states on. Those in PBEsol and RPBE are on r²SCAN's structures, scaled evenly to each method's own bulk volume. The plane waves fade out smoothly around 570 eV in r²SCAN, 510 eV in PBEsol and 510 eV in RPBE. The segregation energy is the mean cost of moving a guest to the boundary from the perfect crystal, so a negative one favours the boundary. In the perfect crystal the guest has the lowest of 5 forms that r²SCAN relaxed, in holes that a learned potential proposed or in an atom's place, or from starts based on forms that our separate searches had found in other cells. That cell is fixed, and has 144 sites and 66 k-points. Any of the host's atoms that are gained or lost count at the bulk's energy. The clean boundary has the same cutoffs and k-points.", "method_of_the_resistance": "Landauer transmission at zero bias between two semi-infinite perfect crystals, from plane-wave PAW DFT in our DFT code, in r²SCAN, PBEsol and LAK (the meta-GGA of Lebeda, Aschebrock and Kümmel), all on one structure. The junction's potential comes from a slab of 347 atoms, with about 15 Å or more of each crystal, k-points that span 38 Å or more, a Gaussian smearing of 0.1 eV and no search for lower electronic states. Each crystal's potential comes from a bulk run of its own. The plane waves fade out smoothly around 570 eV in r²SCAN, 510 eV in PBEsol and 570 eV in LAK. The conductance per area, G, is averaged over the electrons' energies at 300 K, with the atoms at rest, and is summed over 52 inequivalent k-points in r²SCAN, on a fixed mesh of 10×10. With G₁ and G₂ the perfect crystals' ballistic conductances, the specific resistance is 1/G − (1/G₁ + 1/G₂)/2, a formula that takes the arriving electrons' directions to be randomised. 1 fΩ m² is 10⁻¹⁵ Ω m². The junction is one boundary of the periodic cell, cut midway to the next on each side, and not relaxed again. The program's second, refined self-consistent run was left out.", "structure_found_by": "The clean boundary is the lowest that r²SCAN relaxed after a search on learned potentials. Each of its repeats was given 4 guests. 2 independent searches, and one more from their best, made 2,918 trials on the learned NEP89 and PET-MAD-XS, many with annealing, that varied the guests' places and the host's atoms. The learned PET-MAD ranked the best, and another learned potential annealed the lowest again. r²SCAN relaxed 6 candidates, and this is the lowest that ended soundly, as the relaxation's mesh ranked them. No larger repeat was tried, and the search kept the boundary to a layer about 10 Å thick. The host could rebuild, so the added resistance includes any change of the host's own form, and the segregation energy any gain that the clean boundary's search had missed.", "tests": "For three lone O and C atoms at such boundaries in Ru and Cu, finer meshes at the boundary changed the segregation energy by at most 0.025 eV (2.5%). A finer sum over k-points, with 15 Å of each crystal in place of 11, changed the added resistance by at most 3% of itself. Thicker grains weren't tested with a guest. Without one, grains about 1.7 times as thick changed the resistance by 7% in MoSi2, by 4% in Cu and by under 2% in seven other conductors. On 15 ordered grain boundaries in 11 conductors, 25 Å of each crystal in the slab changed the resistance by at most 0.5%. As a second code, SIESTA with TBtrans repeated 21 of our smaller general boundaries and faults in PBEsol, on the same structures and by the same formula. Of those, 9 had guests, and all were drawn at random. Our DFT code's whole resistance differed from SIESTA's by a median 0.9%, and by at most 19%.", "lab_check": "We found no usable measurement of what a known amount of an impurity adds to a boundary's resistance. On elemental metals' clean boundaries this method missed its lab check, as in earlier studies, since real polycrystals resisted up to several times as much. These energies haven't been compared with measurements.", "geometry": {"chosen": "At random, from the boundaries with unlike planes on the two sides that fit a small periodic cell, are turned by over 15° and lie over 10° from a symmetric one. It stands for a general boundary, but isn't a draw from a real film's.", "lower grain": {"plane": "(10 -6 -4 1)", "along_x": "[0 -1 1 -2]"}, "upper grain": {"plane": "(8 -6 -2 -9)", "along_x": "[-2 -5 7 0]"}, "disorientation_deg": 70, "that_smallest_equivalent_rotation's_axis_from_the_boundary's_normal_deg": 36, "largest_strain_of_either_grain_in_the_plane_percent": 0.14, "r²SCAN_lattice_constants_A": [2.704, 2.704, 4.262]}, "doubts": ["Some of these results are doubtful; see the notes after them."], "guests_per_nm2": 3.97, "segregation_energy_eV": {"r²SCAN": -3.39, "PBEsol": -3.46, "RPBE": -3.22}, "resistance": {"r²SCAN": {"specific_resistance_fOhm_m2": 0.921, "conductance_per_fOhm_m2": 0.6431, "perfect_crystal's_ballistic_conductance_per_fOhm_m2": {"lower grain": 1.48, "upper grain": 1.69}, "percent_of_channels_reflected": {"lower grain": 56.6, "upper grain": 61.8}, "percent_that_must_reflect_for_want_of_a_channel_at_the_same_wavevector_of_this_cell": {"lower grain": 0.0, "upper grain": 12.0}, "change_in_the_resistance_on_every_other_k_point_percent": 0.6}, "PBEsol": {"specific_resistance_fOhm_m2": 0.916, "conductance_per_fOhm_m2": 0.6439, "perfect_crystal's_ballistic_conductance_per_fOhm_m2": {"lower grain": 1.48, "upper grain": 1.68}, "percent_of_channels_reflected": {"lower grain": 56.4, "upper grain": 61.6}, "percent_that_must_reflect_for_want_of_a_channel_at_the_same_wavevector_of_this_cell": {"lower grain": 0.0, "upper grain": 13.0}, "change_in_the_resistance_on_every_other_k_point_percent": 0.4}, "LAK": {"specific_resistance_fOhm_m2": 0.932, "conductance_per_fOhm_m2": 0.639, "perfect_crystal's_ballistic_conductance_per_fOhm_m2": {"lower grain": 1.48, "upper grain": 1.69}, "percent_of_channels_reflected": {"lower grain": 57.0, "upper grain": 62.1}, "percent_that_must_reflect_for_want_of_a_channel_at_the_same_wavevector_of_this_cell": {"lower grain": 0.0, "upper grain": 12.0}, "change_in_the_resistance_on_every_other_k_point_percent": 0.4}}, "its_range_across_methods_as_percent_of_their_mean": 1.7, "resistivity_that_one_such_boundary_across_a_line_every_10_nm_would_add_uOhm_cm": {"r²SCAN": 9.21, "PBEsol": 9.16, "LAK": 9.32}, "the_clean_boundary": {"r²SCAN_energy_J_m2": 2.21, "specific_resistance_fOhm_m2": {"r²SCAN": 0.759, "PBEsol": 0.763, "LAK": 0.765}}, "added_resistance": {"fOhm_m2": {"r²SCAN": 0.162, "PBEsol": 0.154, "LAK": 0.167}, "as_percent_of_the_clean": {"r²SCAN": 21.3, "PBEsol": 20.1, "LAK": 21.8}, "agreement": "Every method has the resistance rise.", "fOhm_m2_on_every_other_k_point": {"r²SCAN": 0.165, "PBEsol": 0.157, "LAK": 0.168}}, "the_boundary": {"about": "In r²SCAN, against the perfect crystal with as many atoms. An atom is disturbed if its dozen or so nearest neighbours lie, as a root mean square, over 0.26 Å from their places on either side. Those counts, the distances and the holes are of the host's atoms alone. A guest's neighbours reach to 1.25 times its shortest bond to another element, allowing for the atoms' sizes.", "guests": [{"height_over_the_boundary's_plane_A": -0.5, "neighbours_A": [["Ru", 2.02], ["Ru", 2.06]], "Voronoi_volume_A3": 14.0, "Bader_charge_e": -0.65}, {"height_over_the_boundary's_plane_A": 0.2, "neighbours_A": [["Ru", 2.12], ["Ru", 2.13], ["Ru", 2.24]], "Voronoi_volume_A3": 12.9, "Bader_charge_e": -0.68}, {"height_over_the_boundary's_plane_A": 0.2, "neighbours_A": [["Ru", 2.09], ["Ru", 2.15]], "Voronoi_volume_A3": 13.8, "Bader_charge_e": -0.68}, {"height_over_the_boundary's_plane_A": 1.1, "neighbours_A": [["Ru", 2.08], ["Ru", 2.12], ["Ru", 2.18]], "Voronoi_volume_A3": 13.5, "Bader_charge_e": -0.68}], "the_guest_in_the_bulk": {"sort": "in an atom's place", "neighbours_A": [["Ru", 2.14], ["Ru", 2.15], ["Ru", 2.15]], "Voronoi_volume_A3": 13.6, "Bader_charge_e": -0.68}, "with_the_guests": {"repeat's_area_A2": 100.7, "excess_volume_A3_per_A2": 0.72, "disturbed_atoms_per_nm2": 34.7, "thickness_of_their_layer_A": 6.5, "change_in_pairs_within_3.24_A_per_nm2": {"Ru–Ru": -26.8}, "shortest_distances_A": {"Ru–Ru": {"here": 2.37, "in_the_bulk": 2.64}}, "roomiest_hole's_distance_to_its_atoms_A": {"here": 2.94, "in_the_bulk": 1.89}}, "clean": {"repeat's_area_A2": 100.7, "excess_volume_A3_per_A2": 0.29, "disturbed_atoms_per_nm2": 38.7, "thickness_of_their_layer_A": 6.9, "change_in_pairs_within_3.24_A_per_nm2": {"Ru–Ru": -16.9}, "shortest_distances_A": {"Ru–Ru": {"here": 2.39, "in_the_bulk": 2.64}}, "roomiest_hole's_distance_to_its_atoms_A": {"here": 2.11, "in_the_bulk": 1.89}}}, "structure": {"repeat_in_the_plane_A": [[9.7382, 0.0, 0.0], [4.1066, 10.3436, 0.0]], "lower_crystal": {"fills_the_heights_below_A": -0.134, "vectors_A": [[-9.7382, 0.0, 0.0], [-4.1066, -10.3436, 0.0], [-3.7427, -2.0334, 0.2681]], "atoms_A": [["Ru", 5.054, 1.687, -1.586], ["Ru", 3.558, 0.169, -0.022]]}, "atoms_between_A": [["Ru", 3.553, 0.171, -0.051], ["Ru", 10.292, 10.172, 0.051], ["Ru", 3.921, 8.485, 0.259], ["Ru", 6.544, 8.146, 0.269], ["Ru", 9.916, 6.458, 0.522], ["Ru", 2.804, 6.111, 0.545], ["Ru", 6.181, 4.405, 0.775], ["Ru", 8.794, 4.077, 0.832], ["Ru", 2.418, 2.38, 1.069], ["Ru", 5.049, 2.034, 1.083], ["Ru", 8.43, 0.35, 1.329], ["Ru", 1.307, 0.005, 1.37], ["Ru", 8.782, 8.668, 1.612], ["Ru", 11.412, 8.323, 1.653], ["Ru", 5.06, 6.626, 1.83], ["Ru", 7.68, 6.295, 1.878], ["Ru", 11.045, 4.588, 2.13], ["Ru", 3.944, 4.251, 2.133], ["Ru", 7.284, 2.552, 2.406], ["Ru", 9.902, 2.222, 2.47], ["Ru", 3.556, 0.523, 2.656], ["Ru", 6.186, 0.186, 2.714], ["Ru", 3.919, 8.84, 2.949], ["Ru", 6.522, 8.505, 2.978], ["Ru", 2.814, 6.45, 3.169], ["Ru", 9.928, 6.782, 3.223], ["Ru", 6.188, 4.766, 3.469], ["Ru", 8.792, 4.404, 3.516], ["Ru", 2.452, 2.718, 3.695], ["Ru", 5.064, 2.369, 3.753], ["Ru", 1.266, 0.389, 4.013], ["Ru", 8.387, 0.712, 4.089], ["Ru", 8.789, 9.046, 4.27], ["Ru", 11.413, 8.694, 4.309], ["Ru", 5.057, 6.93, 4.51], ["Ru", 7.677, 6.701, 4.546], ["Ru", 11.062, 4.972, 4.775], ["Ru", 3.95, 4.58, 4.779], ["Ru", 9.883, 2.592, 5.061], ["Ru", 7.285, 2.867, 5.133], ["Ru", 3.579, 0.848, 5.226], ["Ru", 6.215, 0.449, 5.556], ["Ru", 6.412, 8.823, 5.576], ["Ru", 3.85, 9.213, 5.681], ["Ru", 2.827, 6.835, 5.737], ["Ru", 9.955, 7.381, 6.005], ["Ru", 8.851, 4.941, 6.072], ["Ru", 6.143, 5.024, 6.182], ["Ru", 5.052, 2.616, 6.378], ["F", 1.444, 2.505, 6.601], ["Ru", 8.338, 1.116, 6.723], ["Ru", 7.557, 7.161, 6.999], ["Ru", 3.741, 4.724, 7.229], ["Ru", 4.88, 7.097, 7.257], ["F", 3.418, 1.381, 7.274], ["F", 5.911, 9.893, 7.297], ["Ru", 11.597, 9.162, 7.528], ["Ru", 10.938, 4.293, 7.597], ["Ru", 11.936, 6.633, 8.015], ["Ru", 8.131, 3.785, 8.107], ["F", 9.902, 1.23, 8.153], ["Ru", 9.092, 8.817, 8.256], ["Ru", 9.402, 6.162, 8.392], ["Ru", 6.137, 0.899, 8.466], ["Ru", 5.598, 3.578, 8.649], ["Ru", 6.364, 8.51, 8.886], ["Ru", 6.703, 5.868, 8.934], ["Ru", 3.011, 3.196, 9.206], ["Ru", 3.455, 0.527, 9.22], ["Ru", 3.734, 8.175, 9.405], ["Ru", 4.145, 5.558, 9.552], ["Ru", 10.094, 2.817, 9.637], ["Ru", 0.788, 0.173, 9.831], ["Ru", 10.813, 7.797, 9.946], ["Ru", 11.234, 5.116, 10.029], ["Ru", 11.981, 10.146, 10.192], ["Ru", 7.497, 2.401, 10.223], ["Ru", 8.238, 7.44, 10.419], ["Ru", 8.6, 4.749, 10.516], ["Ru", 4.915, 2.056, 10.697], ["Ru", 9.368, 9.821, 10.723], ["Ru", 5.65, 7.065, 11.009], ["Ru", 6.02, 4.43, 11.118], ["Ru", 6.753, 9.458, 11.3], ["Ru", 2.29, 1.692, 11.309], ["Ru", 3.006, 6.707, 11.555], ["Ru", 3.384, 4.045, 11.604], ["Ru", 9.351, 1.314, 11.823], ["Ru", 4.141, 9.066, 11.849], ["Ru", 10.128, 6.317, 12.091], ["Ru", 10.493, 3.668, 12.124], ["Ru", 6.751, 0.952, 12.343], ["Ru", 11.254, 8.706, 12.366], ["Ru", 7.513, 5.946, 12.624], ["Ru", 7.884, 3.313, 12.677], ["Ru", 4.139, 0.593, 12.889], ["Ru", 8.632, 8.321, 12.911], ["Ru", 4.874, 5.576, 13.172], ["Ru", 5.257, 2.952, 13.201], ["Ru", 1.523, 0.224, 13.43], ["Ru", 6.001, 7.95, 13.473], ["Ru", 2.253, 5.205, 13.692], ["Ru", 2.638, 2.588, 13.747], ["Ru", 12.744, 10.192, 13.962], ["Ru", 3.378, 7.579, 14.013], ["Ru", 9.376, 4.835, 14.226], ["Ru", 9.753, 2.214, 14.278], ["Ru", 10.124, 9.823, 14.485], ["Ru", 10.495, 7.22, 14.537], ["Ru", 6.755, 4.471, 14.762], ["Ru", 7.133, 1.847, 14.806], ["Ru", 7.505, 9.458, 15.024], ["Ru", 7.878, 6.849, 15.069], ["Ru", 4.136, 4.104, 15.3], ["Ru", 4.516, 1.483, 15.346], ["Ru", 4.877, 9.091, 15.568], ["Ru", 5.253, 6.48, 15.606], ["Ru", 1.512, 3.734, 15.84], ["Ru", 1.891, 1.117, 15.886], ["Ru", 11.994, 8.721, 16.101], ["Ru", 2.631, 6.107, 16.142], ["Ru", 8.629, 3.365, 16.376], ["Ru", 9.006, 0.75, 16.418]], "upper_crystal": {"fills_the_heights_above_A": 16.526, "vectors_A": [[-9.7382, 0.0, 0.0], [-4.1066, -10.3436, 0.0], [0.7426, 4.988, 0.2679]], "atoms_A": [["Ru", 9.372, 8.353, 16.638], ["Ru", 9.75, 5.737, 16.682]]}}, "notes_on_the_results": {"doubts": ["The host has changed its form, which the added resistance includes. With the guests taken out again, r²SCAN relaxes it to 0.48 eV a repeat above the clean form, where it has 0.732 fΩ m² against the clean form's 0.759.", "Fewer than two of the independent searches ended on a form that r²SCAN puts within 0.03 J/m² of this one, so a lower one may well exist."]}, "run_times": ["search for the boundary's low forms, on the learned potentials NEP89, PET-MAD-XS and PET-MAD, 3 runs: 3,697 to 3,800 s each on 32 vCPUs (AMD EPYC).", "anneals by molecular dynamics, and relaxations with a learned potential, and not DFT (244 atoms): 721 s on one shared H100.", "r²SCAN relaxation of a form of the boundary, in our DFT code, 6 runs (244 to 246 atoms): 21 to 26 s each on one H200.", "r²SCAN single points of the grains' perfect crystals, in our DFT code, 2 runs (2 atoms): 12 to 17 s each on one H200.", "r²SCAN relaxation of the clean boundary, in our DFT code (236 atoms): 12 s on one H200.", "relaxations of the guest in the perfect crystal's holes, on the learned potential PET-MAD (145 atoms): 98 s on 32 vCPUs (AMD EPYC).", "r²SCAN relaxation of the guest in the perfect crystal, in our DFT code, 3 runs (144 to 145 atoms): 16 to 20 s each on one H200.", "r²SCAN relaxation of the guest in the perfect crystal, in our DFT code, 2 runs (144 atoms): 14 to 16 s each on one H100.", "r²SCAN single point of the perfect supercell, in our DFT code, 2 runs (144 atoms): 11 to 66 s each on one H200.", "r²SCAN single point of the guest in the perfect crystal, in our DFT code, 2 runs (144 atoms): 105 to 114 s each on one H100.", "r²SCAN single point of the guest in the perfect crystal, in our DFT code (144 atoms): 110 s on one H200.", "PBEsol relaxation of the bulk, in our DFT code (2 atoms): 8 s on 16 vCPUs (AMD EPYC).", "PBEsol single point of the guest in the perfect crystal, in our DFT code (144 atoms): 55 s on one H100.", "PBEsol single point of the perfect supercell, in our DFT code (144 atoms): 40 s on one H200.", "RPBE relaxation of the bulk, in our DFT code (2 atoms): 9 s on 16 vCPUs (AMD EPYC).", "RPBE single point of the guest in the perfect crystal, in our DFT code (144 atoms): 65 s on one H100.", "RPBE single point of the perfect supercell, in our DFT code (144 atoms): 44 s on one H200.", "r²SCAN single point of the bicrystal with its guests, in our DFT code (244 atoms): 131 s on one H200.", "PBEsol single point of the bicrystal with its guests, in our DFT code (244 atoms): 49 s on one H200.", "PBEsol single points of the grains' perfect crystals, in our DFT code (2 atoms): 13 s on one H200.", "RPBE single point of the bicrystal with its guests, in our DFT code (244 atoms): 53 s on one H200.", "RPBE single points of the grains' perfect crystals, in our DFT code (2 atoms): 9 s on one H200.", "r²SCAN single point of the bicrystal, in our DFT code (236 atoms): 94 s on one H200.", "PBEsol single point of the bicrystal, in our DFT code (236 atoms): 50 s on one H200.", "RPBE single point of the bicrystal, in our DFT code (236 atoms): 46 s on one H200.", "r²SCAN transmission in our DFT code, 3 runs (343 to 347 atoms): 316 to 339 s each on one H200.", "PBEsol transmission in our DFT code, 2 runs (343 to 347 atoms): 279 to 285 s each on one H200.", "LAK transmission in our DFT code, 2 runs (343 to 347 atoms): 324 to 330 s each on one H200.", "r²SCAN relaxation of the boundary with its guests taken out again, in our DFT code (236 atoms): 76 s on one H200."]}